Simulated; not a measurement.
{"formula": "BaSe2", "space_group": "C2/c", "property": "point defect", "of": {"defect": "Cl on Se's site"}, "method": {"name": "r²SCAN+rVV10 supercell at one k-point, searched from several starting structures in PBEsol, corrected for its size, and set against HSE06's band edges", "program": "VASP 6.6.1, with our DFT code for the band edges and the permittivity, and pydefect 0.10.1 for the correction", "known_error": "Twenty donors' levels were 0.15 eV from measured ones on average, but the seven deeper than 0.1 eV were 0.4 off and the worst 1.4; formation energies were 0.5 eV off for Schottky and Frenkel pairs, nearly all in halides, and a like calculation of neutral oxygen vacancies was 0.8 eV off."}, "notes": ["Charges from +1 to −1 were calculated, in a supercell of 48 atoms whose images lie 9.9 Å apart. There, at one mean-value k-point, away from Γ, VASP relaxed eleven defect structures with PBEsol, and then, with r²SCAN+rVV10, the best at each charge that the defect held. A relaxation stops, often at its first step in the second functional, once it is predicted to gain under 4 meV more in the first or 8 meV in the second, and that gain is counted. One that runs out of steps may have up to 50 meV left. The size correction (after Kumagai and Oba) uses a static permittivity of 8.4 to 13.5 by axis.", "Only the nearest neighbours are listed, so longer bonds may be left out."], "caution": "Some of these results are doubtful; see the notes after them.", "values": {"host_band_gap_eV": 1.64, "stable_charges": [1, -1], "transition_levels": [{"charges": "+1/-1", "above_valence_band_eV": 0.62, "below_conduction_band_eV": 1.02}], "formation_energy_with_fermi_level_at_valence_band_top_eV": {"+1": 0.24, "-1": 1.48}, "formation_energy_with_fermi_level_in_mid_gap_eV": 0.66, "growth_for_these_energies": {"favours_the_defect": "most", "chemical_potentials_from_elements_at_0_K_eV": {"Cl": -2.22, "Se": -0.14}, "in_equilibrium_with": ["the phases into which the crystal would decompose, in its place", "solid BaSe from the Materials Project", "solid BaSe₃ from the Materials Project", "solid BaCl₂ from the Materials Project"]}}, "structure": {"cell": {"a": 9.775, "b": 4.915, "c": 9.314, "beta": 117.87}, "sites": [["Ba", "4e", 0, 0.1279, 0.25], ["Se", "8f", 0.1567, 0.3711, 0.0271]], "relaxed_in": "r²SCAN+rVV10", "starting_structure": "a measured one from the Crystallography Open Database"}, "ground_state": {"method": "r²SCAN+rVV10", "program": "our DFT code", "energy_above_hull_meV_per_atom": 11, "magnetic_order": "none"}, "notes_on_the_results": {"notes": ["Aligned by the mean electrostatic potential, HSE06's valence-band top lies 0.34 eV below r²SCAN+rVV10's, and its conduction-band bottom 0.30 eV above r²SCAN+rVV10's, whose gap is 1.00 eV with the supercell's settings. Unless it is said below, a deep level stays put while those edges move, so its depth changes by that edge's shift.", "The level (+1/−1) takes more than one electron at once (negative U), and there the charge 0 lies 0.25 eV higher with its hole self-trapped (and its self-interaction taken out).", "At a charge of +1, it has 4 Ba at 3.14 to 3.32 Å and 2 Se at 3.34 to 3.51 Å, where Se had 2 Se at 2.42 to 3.13 Å and 3 Ba at 3.26 to 3.37 Å, and lies 0.3 Å off the site, and one Se atom has moved 1.3 Å away from the defect's site. At a charge of −1, it has 2 Se at 3.06 to 3.10 Å and 4 Ba at 3.19 to 3.34 Å, where Se had 2 Se at 2.42 to 3.13 Å and 4 Ba at 3.26 to 3.37 Å.", "These energies put the crystal 11 meV per atom above its competing phases of other formulas, which is within the functional's error, so it is taken as level with them, which narrows the chemical potentials' range or fixes them.", "The following capture's numbers are only for information, and aren't settled, since one of its two states is never stable. At a charge of 0 the defect can capture an electron from the conduction-band bottom, which frees 1.27 eV. The atoms then move, by 4.5 amu^½ Å in mass-weighted distance, and give 0.52 eV to phonons, so the emission peaks at 0.74 eV. Of that relaxation, 0.13 eV is the correction for the cell's size, mostly for the ions' polarisation beyond it. The motion and its forces are only those within the cell. By the forces that set off that motion, the phonons' mean energy is 15 meV, and so the Huang–Rhys factor is 34. That makes the band 0.21 eV wide at half its height in the cold, and 0.39 eV at 300 K. The two states' parabolas cross 0.26 eV up, which is the classical barrier to capture without light. Any error in HSE06's gap passes into these energies. This capture is at the level (0/−1), 0.37 eV above the valence-band top and 1.27 eV below the conduction-band bottom. That isn't among the levels above, since the state at a charge of 0 misses being stable by 0.25 eV where it comes nearest. In that state the hole traps itself. It is shared by two Se, which close from 2.69 to 2.48 Å and hold 25% and 22% of its orbital.", "Not every starting structure settled in the search for a distortion that traps a hole at a charge of −1, so a lower state at a charge of 0 may have been missed.", "With the Fermi level at the valence-band top, the formation energy is 1.10 eV at a charge of 0. By these runs that charge is never stable.", "Cl₂ is taken as no richer than at 1000 K and 1 bar, and all else is at 0 K. With the Fermi level less than 0.16 eV below the conduction-band bottom its energy is below zero, so it would form until it had pushed the Fermi level back.", "The remaining notes are on the crystal's structure and ground state.", "At its size, the gap in r²SCAN+rVV10 is typically 20 to 40% too narrow, by our tests, and can be under half the real one."]}, "run_times": {"this_property": ["Our DFT code, r²SCAN single point, 2 runs (6 atoms): 7 s (60 k-points) and 14 s (240 k-points) on 4 vCPUs (AMD EPYC).", "Our DFT code, r²SCAN single point with band energies, 5 runs (6 atoms): from 6 s (60 k-points, bands at 15 k-points) to 15 s (60 k-points, bands at 103 k-points) on 4 vCPUs (AMD EPYC), summing to 53 s.", "Our DFT code, HSE06 single point with band energies (6 atoms, 81 k-points, bands at 7 k-points): 2.0 min on 16 vCPUs (AMD EPYC).", "Our DFT code, r²SCAN DFPT Γ-point phonons, permittivity and Born charges with their ground state (6 atoms, 120 k-points, 800-point k-mesh for the density and further k-points of its own for the field's response): 2.3 min on 16 vCPUs (AMD EPYC).", "pydefect, finite-size charge corrections, 22 runs: 2 to 4 s each on 4 vCPUs, summing to 60 s.", "Its runs, timed or not, include those on the perfect crystal, and any on an element, but not those behind its hull of competing phases."]}}